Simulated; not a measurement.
{"material": "amorphous SiO₂/largely crystalline HfO₂ with an oxide layer of 50% Sm and 50% V", "family": "dipole layers between amorphous silica and largely crystalline hafnia", "design": {"dopant": "Sm", "codopant": "V", "share": 50}, "added_cations_1e14_per_cm2": {"Sm": 3.63, "V": 3.63}, "method": "Learned potentials made this structure. NEP89 quenched the two films, and PET-MAD relaxed them, and then, with every mass set to 25 u, melted the middle of the stack at 5000 K, held it at 3200 K for 4.5 ps, cooled it to 1400 K in 9 ps and then to 100 K, and relaxed it. r²SCAN in our DFT code at 500 eV (PAW, Γ point, dipole correction) then relaxed it for up to 12 steps, towards 0.12 eV/Å. Atoms tagged 0 stayed where the potentials put them, and those tagged 2 moved as one body. The undoped stacks' and crystalline oxides' values were calculated beforehand in our DFT code, with the same PAW files. A threshold shift is the vacuum step of a blank, which is the same stack with a layer of HfO₂, less this stack's. The learned potential is poor for open 4f shells, so it melted Y in place of Sm, and only the DFT relaxation tells the two apart. There Sm is trivalent, with its 4f electrons held in the core, so their levels are left out of the gap.", "check_against_measurements": "This method missed its check: for six elements, differences between mean shifts were 0.32 V off, where 0.25 was allowed and predicting no change gives 0.44. That supports a large change's direction, and not its size. The other quantities are unchecked. No measured shift was compared for Sm. No measured shift was compared for V.", "limits": "There is no silicon channel, gate metal or fixed charge, and the layer was put at the interface by hand. The potentials have no explicit long-range electrostatics. PET-MAD's energies favour large dipoles more than r²SCAN's do, so it probably exaggerates differences between layers. The slab's free faces can set its gap. The melt's height is fixed by an assumed volume for each oxide, which the added thickness mostly repeats.", "note": "This is one small glass. Its step scatters from glass to glass by 0.6 to 1.2 V, depending on the layer, so only the mean of many is a prediction. A state's shares are as our DFT code divides it among the atoms, and another division would give other shares.", "caution": "Some of these results are doubtful; see the notes after them.", "zero_of_the_shifts": "The blank only adds HfO₂ to HfO₂, which should shift nothing, yet its vacuum step lies 0.26 ± 0.05 V from that of the stack with no layer, for an unknown cause. So the zero of these shifts is unsure by about that much, and those from the blank were mostly more negative than the measured ones. This layer's mean shift is negative from the blank and positive from the stack with no layer, so the calculation doesn't show which way it moves a threshold.", "threshold_shift_of_all_cells_V": {"mean": -0.241, "standard_error": 0.066, "cells": 127, "mean_from_the_stack_with_no_layer": 0.026}, "r2SCAN": {"vacuum_step_hafnia_less_silica_eV": -2.082, "slab_gap_eV": 1.91, "highest_filled_state_shares": {"O": 0.93, "Si": 0.02, "Hf": 0.0, "Sm": 0.04, "V": 0.0}, "lowest_empty_state_shares": {"O": 0.27, "Si": 0.01, "Hf": 0.01, "Sm": 0.0, "V": 0.71}, "threshold_shift_V": 0.26, "largest_force_left_eV_per_angstrom": 0.072, "dopants": {"Sm": {"effective_coordination_number": 5.63, "oxygen_bond_angstrom": 2.297, "share_of_its_oxygens_on_Si": 0.61, "share_of_its_oxygens_on_Hf": 0.39}, "V": {"effective_coordination_number": 3.96, "oxygen_bond_angstrom": 1.741, "share_of_its_oxygens_on_Si": 0.41, "share_of_its_oxygens_on_Hf": 0.29}}, "Si_O_Si_bridges": 40, "oxygens_on_one_Si": 16, "O_O_bonds": 0}, "structure_from_the_learned_potentials": {"cell_angstrom": [10.5, 10.5, 30.0], "elements": "O O Si O O O O O O Si Si Si Si O O Si O Si O O O Si Si O O Si O O Si O O O O Si O Si Si O O Si O O O O O O O O Si O O O Si O O O O Si Si Si Si O Si Si O O O O O Si O O Hf O O Hf O Hf Hf O O O Hf Hf O O Hf O Hf O Hf O O O Hf O Hf O O O O O Hf O O O O O O O O O O O O O O O O Hf O O Hf Hf O O O Hf O O Hf Hf O O O Hf O O Hf Hf O Hf Hf Hf O O Sm O Sm V O O Sm O O V O O O O Sm O V V O O O O", "tags": "110010010100100011101110111010101001111001101001011001010110000100111010212121212121211122222212111112212222111211112111111211222211222212212122111111111111111111111111", "positions_angstrom": [[1.902, 2.948, 17.599], [1.304, 5.228, 10.799], [0.344, 5.976, 6.37], [9.718, 9.804, 5.559], [0.234, 7.718, 13.98], [4.152, 6.838, 8.057], [7.251, 0.693, 5.443], [8.195, 7.527, 15.408], [0.529, 8.757, 7.678], [7.246, 9.932, 13.208], [0.458, 9.596, 9.05], [3.5, 6.407, 6.63], [2.13, 3.907, 11.033], [6.832, 5.11, 6.92], [0.654, 3.058, 8.102], [5.507, 4.121, 6.789], [7.154, 10.212, 9.897], [1.392, 8.921, 13.711], [7.928, 5.452, 9.338], [6.113, 8.684, 8.063], [1.379, 2.518, 10.55], [4.287, 2.801, 9.398], [7.815, 6.122, 10.825], [4.323, 5.068, 6.173], [3.2, 5.856, 16.983], [2.961, 9.123, 10.995], [2.745, 3.094, 15.137], [5.189, 3.599, 8.297], [1.441, 1.992, 9.006], [5.562, 2.706, 5.917], [6.575, 5.571, 11.68], [8.28, 10.356, 7.646], [6.12, 0.426, 12.578], [6.818, 10.139, 8.33], [4.544, 0.043, 5.527], [2.325, 2.02, 16.287], [3.511, 3.374, 13.664], [6.568, 8.599, 13.844], [9.651, 9.202, 9.883], [5.759, 1.071, 6.08], [3.595, 9.379, 7.677], [4.159, 8.45, 10.087], [5.073, 1.82, 10.47], [9.48, 6.137, 7.3], [7.986, 3.086, 18.646], [8.721, 3.647, 7.65], [3.735, 7.748, 5.668], [1.73, 9.304, 9.995], [0.486, 8.895, 6.043], [7.823, 4.319, 14.807], [7.539, 7.694, 10.439], [1.92, 6.02, 6.848], [4.563, 8.34, 8.481], [9.669, 2.362, 14.319], [1.916, 9.595, 5.599], [3.596, 3.924, 10.346], [0.292, 7.362, 5.474], [8.197, 9.135, 10.561], [4.782, 1.061, 11.897], [8.717, 0.44, 6.175], [3.476, 9.358, 6.049], [0.119, 4.393, 5.892], [10.071, 3.192, 6.886], [9.288, 3.814, 15.105], [9.642, 1.796, 6.173], [0.574, 0.648, 8.674], [3.645, 10.434, 11.628], [3.054, 1.956, 8.67], [4.637, 4.442, 13.907], [8.234, 5.179, 7.787], [8.345, 9.556, 12.095], [5.866, 0.78, 7.676], [6.63, 5.922, 23.03], [3.439, 8.204, 17.257], [4.881, 7.035, 22.739], [6.841, 6.907, 19.066], [6.628, 4.549, 24.502], [4.859, 4.4, 20.377], [1.382, 3.258, 24.13], [6.379, 7.262, 17.159], [3.132, 4.549, 24.501], [6.682, 0.415, 20.938], [8.381, 8.508, 24.126], [3.253, 1.647, 19.022], [1.384, 9.763, 22.544], [1.428, 0.515, 18.838], [8.371, 4.29, 20.375], [8.514, 8.229, 18.843], [3.13, 5.922, 23.028], [3.13, 9.799, 24.502], [10.131, 0.675, 23.026], [10.131, 4.551, 24.503], [3.131, 2.108, 24.557], [6.631, 7.358, 24.555], [1.307, 9.672, 20.398], [1.382, 4.513, 22.546], [10.122, 7.01, 19.191], [10.121, 5.641, 20.888], [9.814, 3.566, 16.67], [6.627, 3.15, 20.781], [6.473, 8.446, 20.3], [8.379, 4.513, 22.547], [8.381, 3.258, 24.13], [3.306, 8.43, 20.186], [10.131, 2.11, 24.554], [3.13, 7.358, 24.553], [4.881, 1.786, 22.74], [10.131, 7.361, 24.554], [0.497, 10.268, 13.731], [3.076, 5.676, 20.843], [10.173, 8.367, 20.705], [8.379, 9.763, 22.542], [8.364, 0.638, 18.96], [10.153, 0.346, 20.922], [4.952, 0.425, 19.007], [3.108, 0.449, 20.862], [8.38, 7.037, 22.739], [4.912, 6.001, 19.084], [8.472, 5.688, 18.924], [6.574, 1.745, 19.355], [1.235, 8.276, 18.738], [6.708, 5.643, 20.832], [9.66, 2.119, 18.184], [6.63, 0.672, 23.03], [2.949, 3.169, 20.36], [4.941, 2.972, 18.873], [10.13, 9.801, 24.496], [1.382, 8.508, 24.126], [4.88, 9.76, 22.545], [1.382, 1.79, 22.739], [8.488, 9.661, 20.374], [1.359, 4.374, 20.466], [4.882, 4.511, 22.544], [6.632, 2.108, 24.556], [6.631, 9.799, 24.501], [4.881, 8.506, 24.128], [2.187, 8.433, 12.335], [8.38, 1.789, 22.738], [3.13, 0.672, 23.03], [3.048, 6.877, 18.853], [1.38, 7.038, 22.738], [4.863, 9.62, 20.509], [10.13, 5.923, 23.03], [4.882, 3.257, 24.128], [9.279, 1.005, 16.484], [9.124, 6.021, 11.77], [6.38, 5.554, 13.741], [10.425, 6.67, 16.879], [1.295, 4.866, 16.427], [9.858, 7.682, 15.6], [10.234, 9.188, 16.147], [1.148, 1.049, 15.805], [1.851, 9.713, 16.999], [2.271, 3.867, 12.697], [4.111, 2.018, 13.021], [9.797, 0.744, 14.891], [10.44, 4.84, 14.578], [2.413, 8.779, 14.994], [10.259, 3.214, 19.875], [4.942, 7.13, 15.028], [0.499, 5.846, 12.652], [3.389, 1.014, 16.971], [6.424, 8.242, 15.718], [3.357, 7.112, 15.702], [6.261, 9.71, 16.259], [2.306, 6.221, 14.738], [1.336, 5.617, 18.847], [8.253, 0.12, 14.316]]}, "structure_after_r2SCAN": {"cell_angstrom": [10.5, 10.5, 30.0], "elements": "O O Si O O O O O O Si Si Si Si O O Si O Si O O O Si Si O O Si O O Si O O O O Si O Si Si O O Si O O O O O O O O Si O O O Si O O O O Si Si Si Si O Si Si O O O O O Si O O Hf O O Hf O Hf Hf O O O Hf Hf O O Hf O Hf O Hf O O O Hf O Hf O O O O O Hf O O O O O O O O O O O O O O O O Hf O O Hf Hf O O O Hf O O Hf Hf O O O Hf O O Hf Hf O Hf Hf Hf O O Sm O Sm V O O Sm O O V O O O O Sm O V V O O O O", "tags": "110010010100100011101110111010101001111001101001011001010110000100111010212121212121211122222212111112212222111211112111111211222211222212212122111111111111111111111111", "positions_angstrom": [[1.964, 3.153, 17.463], [1.144, 5.237, 10.587], [0.344, 5.976, 6.37], [9.718, 9.804, 5.559], [0.211, 7.942, 13.876], [4.152, 6.838, 8.057], [7.251, 0.693, 5.443], [8.164, 7.707, 15.243], [0.529, 8.757, 7.678], [7.264, 10.181, 13.144], [0.458, 9.596, 9.05], [3.5, 6.407, 6.63], [2.038, 3.975, 10.9], [6.832, 5.11, 6.92], [0.654, 3.058, 8.102], [5.507, 4.121, 6.789], [7.152, 10.26, 9.891], [1.397, 9.104, 13.584], [7.969, 5.484, 9.332], [6.113, 8.684, 8.063], [1.365, 2.517, 10.534], [4.236, 2.846, 9.357], [7.732, 6.175, 10.778], [4.323, 5.068, 6.173], [3.302, 6.101, 16.844], [2.999, 9.2, 10.947], [2.764, 3.377, 15.005], [5.189, 3.599, 8.297], [1.432, 1.985, 8.991], [5.562, 2.706, 5.917], [6.412, 5.639, 11.5], [8.28, 10.356, 7.646], [6.134, 0.67, 12.54], [6.818, 10.139, 8.33], [4.544, 0.043, 5.527], [2.38, 2.263, 16.118], [3.5, 3.592, 13.513], [6.542, 8.87, 13.772], [9.676, 9.205, 9.916], [5.759, 1.071, 6.08], [3.595, 9.379, 7.677], [4.193, 8.481, 10.09], [5.042, 1.922, 10.441], [9.48, 6.137, 7.3], [8.07, 3.338, 18.521], [8.721, 3.647, 7.65], [3.735, 7.748, 5.668], [1.774, 9.344, 9.94], [0.486, 8.895, 6.043], [7.789, 4.344, 14.772], [7.54, 7.761, 10.42], [1.92, 6.02, 6.848], [4.563, 8.34, 8.481], [9.74, 2.569, 14.182], [1.916, 9.595, 5.599], [3.501, 4.005, 10.223], [0.292, 7.362, 5.474], [8.199, 9.196, 10.553], [4.752, 1.199, 11.865], [8.717, 0.44, 6.175], [3.476, 9.358, 6.049], [0.119, 4.393, 5.892], [10.071, 3.192, 6.886], [9.293, 3.967, 15.016], [9.642, 1.796, 6.173], [0.574, 0.648, 8.674], [3.677, 10.502, 11.611], [3.04, 1.948, 8.645], [4.634, 4.653, 13.723], [8.234, 5.179, 7.787], [8.347, 9.68, 12.069], [5.866, 0.78, 7.676], [6.681, 6.213, 22.857], [3.495, 8.442, 17.087], [4.932, 7.327, 22.566], [6.897, 7.182, 18.901], [6.68, 4.84, 24.329], [4.911, 4.683, 20.211], [1.434, 3.55, 23.957], [6.403, 7.467, 17.006], [3.183, 4.841, 24.328], [6.725, 0.72, 20.768], [8.432, 8.8, 23.952], [3.307, 1.942, 18.846], [1.435, 10.055, 22.37], [1.421, 0.829, 18.706], [8.43, 4.568, 20.203], [8.564, 8.5, 18.68], [3.181, 6.213, 22.854], [3.182, 10.09, 24.329], [10.182, 0.967, 22.853], [10.182, 4.843, 24.329], [3.182, 2.4, 24.383], [6.682, 7.65, 24.382], [1.336, 9.971, 20.243], [1.434, 4.804, 22.373], [10.167, 7.293, 19.047], [10.177, 5.935, 20.727], [9.856, 3.738, 16.568], [6.668, 3.448, 20.616], [6.528, 8.748, 20.115], [8.43, 4.805, 22.374], [8.432, 3.549, 23.956], [3.395, 8.723, 19.985], [10.182, 2.402, 24.381], [3.181, 7.649, 24.379], [4.932, 2.078, 22.566], [10.182, 7.652, 24.38], [0.528, 10.467, 13.572], [3.121, 5.974, 20.68], [10.198, 8.667, 20.556], [8.43, 10.054, 22.369], [8.392, 0.884, 18.786], [10.187, 0.65, 20.747], [5.005, 0.716, 18.826], [3.157, 0.741, 20.688], [8.432, 7.329, 22.565], [4.969, 6.274, 18.94], [8.524, 5.958, 18.757], [6.621, 2.043, 19.185], [1.29, 8.544, 18.639], [6.768, 5.936, 20.67], [9.743, 2.33, 18.091], [6.682, 0.964, 22.856], [3.002, 3.468, 20.184], [4.988, 3.265, 18.713], [10.181, 10.093, 24.322], [1.433, 8.8, 23.953], [4.932, 10.051, 22.372], [1.434, 2.081, 22.566], [8.509, 9.93, 20.2], [1.411, 4.662, 20.307], [4.933, 4.802, 22.371], [6.683, 2.4, 24.382], [6.683, 10.091, 24.328], [4.933, 8.797, 23.955], [2.178, 8.511, 12.251], [8.432, 2.08, 22.565], [3.182, 0.964, 22.857], [3.111, 7.143, 18.692], [1.432, 7.33, 22.564], [4.918, 9.921, 20.33], [10.181, 6.215, 22.857], [4.933, 3.549, 23.955], [9.409, 1.227, 16.372], [8.931, 6.067, 11.878], [6.485, 5.751, 13.628], [10.433, 6.978, 16.768], [1.319, 5.103, 16.308], [9.819, 7.916, 15.458], [10.183, 9.442, 15.95], [1.224, 1.308, 15.582], [1.854, 9.95, 16.839], [2.235, 4.064, 12.562], [4.027, 2.17, 12.943], [9.861, 0.957, 14.762], [10.36, 5.082, 14.496], [2.456, 8.986, 14.825], [10.324, 3.502, 19.739], [4.96, 7.363, 14.874], [0.51, 6.022, 12.518], [3.446, 1.268, 16.81], [6.411, 8.501, 15.597], [3.394, 7.336, 15.546], [6.274, 9.951, 16.189], [2.313, 6.448, 14.598], [1.386, 5.896, 18.686], [8.276, 0.379, 14.226]]}, "notes_on_the_results": {"known_limit": "Where our DFT code holds a lanthanide's 4f shell in the core, it uses pslibrary's PAW files with an added f projector. That projector was set by agreement with VASP, so a repeat in VASP isn't wholly independent. "}, "run_times": ["melt and quench of 2 cells with the learned potential PET-MAD, 64 runs (168 atoms): 2,203 to 5,305 s each on 4 vCPUs (AMD EPYC, Intel Xeon).", "r²SCAN relaxation in our DFT code, 128 runs (168 atoms): 153 to 782 s each on 16 vCPUs (AMD EPYC, Intel Xeon).", "HSE06 single point in our DFT code, 4 runs (168 atoms): 536 to 917 s each on 16 vCPUs (AMD EPYC)."]}